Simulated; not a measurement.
{"formula": "V2Ni3Si", "space_group": "R-3m", "property": "magnetic ordering temperature, exchange couplings and magnons", "method": {"name": "r²SCAN linear response, with a classical Monte Carlo", "program": "The DFT code and UppASD 6.0.2"}, "notes": ["The spins are turned slightly, with all the electrons free to relax, and the energy is mapped on E = −Σ J e·e over pairs of unit vectors, so a positive J favours parallel spins.", "The Curie–Weiss temperature is much rougher than an ordering temperature, and can have the wrong sign where couplings compete.", "A coupling's neighbours are the number of such pairs that an atom of its first site has, on average.", "The remaining notes are on the crystal's structure and ground state.", "r²SCAN can give a metal moments that are too large, or that the real one lacks, and can choose the wrong order.", "r²SCAN's large moments on V made several metals' volumes over 5% too large in our tests."], "caution": "Some of these results are doubtful; see the notes after them.", "values": {"neel_temperature_K": 374, "mean_field_temperature_K": 539, "curie_weiss_temperature_K": 213, "model_keeps_the_order": true, "magnon_bandwidth_meV": 181, "fastest_magnon_speed_km_per_s": 19, "slowest_magnon_speed_km_per_s": 16, "mean_spins_with_what_they_induce_μB": {"V": 2.34}, "chief_couplings": [{"pair": "V–V", "distance_Å": 2.72, "neighbours": 1, "spins": "parallel", "J_meV": 50.9}, {"pair": "V–V", "distance_Å": 2.88, "neighbours": 3, "spins": "opposed", "J_meV": -3.2}, {"pair": "V–V", "distance_Å": 4.58, "neighbours": 6, "spins": "opposed", "J_meV": -8.6}, {"pair": "V–V", "distance_Å": 4.69, "neighbours": 6, "spins": "parallel", "J_meV": 4.6}, {"pair": "V–V", "distance_Å": 5.42, "neighbours": 6, "spins": "parallel", "J_meV": 3.5}, {"pair": "V–V", "distance_Å": 6.97, "neighbours": 3, "spins": "opposed", "J_meV": 4.2}]}, "structure": {"cell": {"a": 4.692, "c": 11.091}, "sites": [["V", "6c", 0, 0, 0.3772], ["Ni", "9d", 0.5, 0, 0.5], ["Si", "3a", 0, 0, 0]], "relaxed_in": "r²SCAN", "starting_structure": "a calculated one from the Alexandria database"}, "ground_state": {"method": "r²SCAN", "program": "dft", "energy_above_hull_meV_per_atom": 0, "magnetic_order": "antiferromagnetic"}, "notes_on_the_results": {"notes": ["With all its spins parallel, the crystal lies 12 meV per spin above this order in r²SCAN, which is far less than in the model. So its spins don't follow the model, and none of these values can be relied on.", "In this calculation it is a metal. The moment on Ni (0.17 μB) counts as induced, and not as a spin. Induced moments are by Hirshfeld's partitioning.", "All of one atom's couplings add up to: V +139 meV. In such a sum each counts as positive where it favours this order. The model fades them out between 12 and 24 Å, and each sum is of the faded ones, though the chief couplings are given whole. In the model, parallel spins lie 42 meV per spin above this order, with the structure held.", "In the model this order is stable against every small turn, so no spiral, canting or other order lies lower.", "Couplings that oppose this order cancel 33% of those that favour it. The Monte Carlo's figure is sensitive to errors in that share.", "The magnons are from linear spin-wave theory without anisotropy. The higher magnons would be broadened by the electrons' spin flips.", "The response is on a k-mesh of 784 points, with a smearing of 0.1 eV.", "A metal's distant couplings converge slowly. In our test on 142 metals of up to 16 atoms, by the force theorem, a k-mesh 1.5 times as fine, with the couplings faded out by 36 Å, changed the mean-field temperature by a median 1%. It changed those stiffnesses and magnon speeds that we would give as values by a median 3%, and one in ten by over 14%, and it reversed the order's stability against small turns in 9 of the metals."]}, "run_times": {"this_property": ["r²SCAN single point (12 atoms, 108 k-points, spin-polarised, light settings): 8 s on 4 vCPUs (AMD EPYC).", "r²SCAN single point with exchange couplings (12 atoms, 784 k-points, spin-polarised): 32 min on 8 vCPUs (Intel Xeon).", "UppASD, classical Heisenberg Monte Carlo temperature scan with the model's ground state and spin waves (4 spins and 3,244 couplings per cell, supercells of some thousands of spins): 5.9 min on 4 vCPUs (Intel Xeon).", "Together these used 4.7 vCPU-hours."]}}